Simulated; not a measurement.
{"formula": "RbPbYO3", "space_group": "P2_1/m", "property": "effective masses", "method": {"name": "r²SCAN+rVV10 without spin–orbit coupling or phonons, as the bare bands' conductivity masses, averaged over each edge's carriers at 300 K", "program": "The DFT code and BoltzTraP2 26.3.1", "known_error": "In our tests against HSE06 with spin–orbit coupling, r²SCAN's mean masses were 8% off for the electrons of 12 semiconductors and 13% off for the holes of nine, which were mostly too light."}, "notes": ["A carrier's mass is the harmonic mean over directions.", "The distance to the next band is the least at one k-point, among the states within 0.1 eV of the edge.", "Spin–orbit coupling on its heavy atoms can change the masses markedly.", "Coordinates of k are in the reciprocal axes of the conventional cell.", "The remaining notes are on the crystal's structure and ground state.", "The gap in r²SCAN+rVV10 is typically 20 to 30% too narrow, by our tests.", "With spin–orbit coupling a gap in r²SCAN+rVV10 is usually too narrow, so it needn't be nearer the real one than the gap without."], "values": {"electron_mass_mₑ": 1.3, "electron_masses_by_direction_mₑ": {"along a": 0.84, "along b": 1.0, "normal to the ab plane": 13}, "electron_density_of_states_mass_mₑ": 1.9, "effective_density_of_conduction_states_at_300_K_per_cm3": 6.8e+19, "conduction_bottom_at": "Γ", "distance_to_the_next_conduction_band_eV": 0.04, "hole_mass_mₑ": 2.7, "hole_masses_by_direction_mₑ": {"at 16° from [101]": 1.4, "along b": 4.7, "at 21° from a": 6.2}, "hole_density_of_states_mass_mₑ": 4.5, "effective_density_of_valence_states_at_300_K_per_cm3": 2.4e+20, "valence_top_at": "zone-boundary point k = (0, 0, 0.5)", "distance_to_the_next_valence_band_eV": 0.06}, "structure": {"cell": {"a": 7.021, "b": 3.496, "c": 8.876, "beta": 92.68}, "sites": [["Rb", "2e", 0.0953, 0.25, 0.177], ["Pb", "2e", 0.7398, 0.25, 0.469], ["Y", "2e", 0.419, 0.25, 0.8444], ["O", "2e", 0.1608, 0.25, 0.6776], ["O", "2e", 0.4885, 0.25, 0.3061], ["O", "2e", 0.6769, 0.25, 0.0101]], "relaxed_in": "r²SCAN+rVV10", "starting_structure": "a calculated one from the Alexandria database"}, "ground_state": {"method": "r²SCAN+rVV10", "program": "dft", "energy_above_hull_meV_per_atom": 40, "magnetic_order": "none"}, "run_times": {"this_property": ["r²SCAN+rVV10 single point with band energies, 5 runs (12 atoms, 40 k-points): from 6 s (bands at 253 k-points) to 19 s (bands at 320 k-points) on 16 vCPUs, summing to 62 s.", "BoltzTraP2, band interpolation and Boltzmann transport (12 atoms, 4 bands, 589 irreducible k-points): 7 s on 4 vCPUs (AMD EPYC).", "Together these used 17 vCPU-minutes."]}}